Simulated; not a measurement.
{"formula": "SnCl2", "space_group": "Pnma", "property": "relaxed structure and ground state", "method": {"name": "optB88-vdW", "program": "VASP 6.6.1", "in_general": "The crystal is relaxed with density functional theory in VASP, a plane-wave PAW code, using optB88-vdW, a nonlocal van der Waals functional, with spin. DFT starts from a learned potential's guess (PET-MAD or PET-OMat) where that lies near the starting structure, and from the starting structure too where the guess goes far. A few collinear magnetic orders are tried wherever a moment survives, and the relaxation keeps the starting symmetry unless such an order lowers it. All this is at 0 K, for perfectly ordered crystals, without zero-point energy, spin–orbit coupling or a Hubbard U. VASP gives the energies, forces and stresses, and our own optimiser moves the atoms and the cell, with the stress corrected for the finite cutoff."}, "structure": {"cell": {"a": 7.773, "b": 4.401, "c": 9.255}, "sites": [["Sn", "4c", 0.2319, 0.25, 0.0762], ["Cl", "4c", 0.0197, 0.25, 0.8446], ["Cl", "4c", 0.1428, 0.25, 0.4208]], "relaxed_in": "optB88-vdW", "starting_structure": "a measured one from the Crystallography Open Database", "before_relaxation": {"space_group": "Pnma", "cell": {"a": 7.793, "b": 4.43, "c": 9.207}, "sites": [["Sn", "4c", 0.231, 0.25, 0.074], ["Cl", "4c", 0.022, 0.25, 0.845], ["Cl", "4c", 0.144, 0.25, 0.425]]}}, "values": {"volume_Å3_per_atom": 26.38, "density_g_per_cm3": 3.98, "formation_energy_eV_per_atom": -1.262, "band_gap_eV": 3.12, "least_direct_gap_eV": 3.33, "magnetic_order": "none"}, "measured": ["Measured at an unlisted temperature: a = 7.793 Å, b = 4.430 Å and c = 9.207 Å (Acta Crystallographica 14, 1002, 1961; COD 2310517). The relaxed volume is 0.4% smaller. In the measured cell, the relaxed fractional coordinates put every atom within 0.04 Å of its measured place."], "notes_on_the_results": {"notes": ["Relaxed SnCl₂: space group Pnma, 12 atoms in the primitive cell, 26.38 Å³ per atom, 3.98 g/cm³", "Neighbours: Sn has 7 Cl at 2.70 to 3.26 Å [2 more Cl at 3.84 Å]. Cl1 has 3 Sn (1 at 2.70 and 2 at 3.03 Å). Cl2 has 4 Sn (2 at 2.80, 1 at 3.19 and 1 at 3.26 Å, the nearest two 103° apart).", "The strongest bonds, judged by their lengths, form layers, and the shortest contact between those is Sn–Cl at 3.26 Å.", "Formation energy: −1.262 eV per atom, from grey Sn (space group Fd-3m) and Cl₂ molecules.", "Magnetism: no moments survive from a start with parallel spins.", "Band gap (optB88-vdW): 3.12 eV, indirect, from a point near k = (0, 0.38, 0) to the zone-boundary point k = (0.5, 0, 0.5). The least direct gap is 3.33 eV, at a point near k = (0.43, 0, 0.26). Here k is in the reciprocal axes of the conventional cell."]}, "run_times": {"this_calculation": ["VASP, optB88-vdW single point (12 atoms, 16 k-points, spin-polarised, light settings): 65 s on 16 vCPUs (AMD EPYC).", "The learned potential PET-OMat, finite-difference Hessian to precondition DFT's relaxation, 2 runs (12 atoms): 10 to 11 s each on 4 vCPUs (AMD EPYC).", "VASP, optB88-vdW relaxation, 2 runs (12 atoms): 4.8 min (72 k-points, 3 steps) and 10 min (16 k-points, 7 steps) on 16 vCPUs (AMD EPYC).", "VASP, optB88-vdW single point with band energies (12 atoms, 45 k-points, bands at 97 k-points): 2.4 min on 16 vCPUs (AMD EPYC).", "Together these used 5.0 vCPU-hours."]}}